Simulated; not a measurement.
{"formula": "Zn3BeO4", "space_group": "Pmn2_1", "property": "electric field gradients and quadrupole couplings", "method": {"name": "r²SCAN", "program": "dft", "known_error": "In our tests on 74 crystals, 83 quadrupole couplings of various elements lay typically 10% from the measured ones, and within 25% four times in five, though small ones can be far off."}, "notes": ["The gradients are for atoms at rest. Vzz is the tensor's principal value of largest size. A coupling is the size of eQVzz/h, for the isotope's tabulated quadrupole moment Q (Stone, IAEA, INDC(NDS)-0833, 2021). A site's number counts its element's sites in the structure's order.", "The remaining notes are on the crystal's structure and ground state.", "The gap of an oxide of Zn, Cd, In or tetravalent Sn in r²SCAN is often half the real one."], "caution": "Some of these results are doubtful; see the notes after them.", "values": {"sites": {"Zn1": {"Vzz_1e21_V_per_m2": 2.03, "asymmetry": 0.01, "Vzz_axis": "at 58° to its shortest bond (to O)", "isotope": "67Zn", "quadrupole_coupling_size_MHz": 5.99, "highest_NQR_line_MHz": 1.8}, "Zn2": {"Vzz_1e21_V_per_m2": -1.39, "asymmetry": 0.92, "Vzz_axis": "at 55° to its shortest bond (to O)", "isotope": "67Zn", "quadrupole_coupling_size_MHz": 4.11, "highest_NQR_line_MHz": 1.1}, "Be": {"Vzz_1e21_V_per_m2": -0.043, "asymmetry": 0.41, "isotope": "9Be", "quadrupole_coupling_size_MHz": 0.055, "highest_NQR_line_MHz": 0.028}, "O1": {"Vzz_1e21_V_per_m2": 1.03, "asymmetry": 0.8, "isotope": "17O", "quadrupole_coupling_size_MHz": 0.638, "highest_NQR_line_MHz": 0.174}, "O2": {"Vzz_1e21_V_per_m2": -0.37, "asymmetry": 0.68, "isotope": "17O", "quadrupole_coupling_size_MHz": 0.226, "highest_NQR_line_MHz": 0.063}, "O3": {"Vzz_1e21_V_per_m2": -0.75, "asymmetry": 0.72, "isotope": "17O", "quadrupole_coupling_size_MHz": 0.462, "highest_NQR_line_MHz": 0.128}}}, "structure": {"cell": {"a": 6.163, "b": 5.35, "c": 5.011}, "sites": [["Zn", "2a", 0, 0.1536, 0], ["Zn", "4b", 0.2476, 0.3283, 0.4979], ["Be", "2a", 0, 0.8273, 0.4966], ["O", "2a", 0, 0.1199, 0.6066], ["O", "2a", 0, 0.8229, 0.1689], ["O", "4b", 0.2231, 0.6817, 0.6047]], "relaxed_in": "r²SCAN", "starting_structure": "a calculated one from the Alexandria database"}, "ground_state": {"method": "r²SCAN", "program": "dft", "energy_above_hull_meV_per_atom": 23, "magnetic_order": "none"}, "notes_on_the_results": {"notes": ["Where the asymmetry is near 1, Vzz's sign and axis say little.", "The remaining notes are on the crystal's structure and ground state.", "Learned potentials relaxed some other structures of this formula and put them higher, and DFT didn't calculate them, so one may still be lower."]}, "run_times": {"this_property": ["r²SCAN single point with electric field gradients (16 atoms, 240 k-points): 20 s on 4 vCPUs (AMD EPYC)."]}}